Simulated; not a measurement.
{"material": "amorphous Fe₇₀B₂₅Nb₅", "nominal_atomic_percent": {"B": 25.0, "Fe": 70.0, "Nb": 5.0}, "how_its_cells_were_made": "The learned potential PET-OMat-S 1.0 cooled 4 melts of about 100 atoms (starting temperature 2400 to 2600 K) at 67 to 73 K/ps, with its pressure corrected to DFT's, to 45% of their starting temperature, and then to 300 K in a few ps. VASP, in r²SCAN at one k-point, with collinear spin from a ferromagnetic start, then relaxed each glass's atoms and volume at 0 K. So fast a quench leaves more disorder than a real glass has, and the composition may really crystallise or unmix.", "cell": "Number 2 of 4. One cell's values scatter about the glass's.", "atoms_in_the_cell": {"B": 25, "Fe": 70, "Nb": 5}, "structure": {"method": "A learned potential's quench, relaxed in r²SCAN by VASP.", "cubic_cell_side_angstrom": 10.149, "positions_angstrom": {"B": [[0.72, 0.78, 1.0], [6.92, 2.44, 3.76], [1.44, 8.54, 8.66], [8.8, 9.45, 8.92], [5.09, 8.97, 3.74], [6.4, 5.8, 9.43], [0.26, 4.61, 9.87], [5.67, 8.72, 7.46], [8.49, 9.6, 4.08], [2.64, 0.79, 7.12], [6.35, 9.95, 6.47], [7.89, 9.94, 5.67], [3.5, 8.41, 2.88], [6.86, 1.07, 0.62], [3.65, 7.25, 1.49], [0.63, 1.11, 4.0], [3.72, 1.26, 1.42], [7.11, 6.23, 5.85], [4.98, 3.88, 6.42], [7.83, 5.16, 2.1], [1.98, 3.89, 2.12], [2.81, 6.31, 5.9], [9.27, 3.26, 0.41], [9.89, 8.29, 3.74], [8.25, 6.69, 7.17]], "Fe": [[4.91, 5.8, 5.25], [1.09, 2.9, 0.5], [8.65, 0.95, 7.41], [4.3, 10.05, 8.3], [1.09, 7.57, 2.13], [1.89, 6.62, 7.98], [7.6, 4.73, 7.9], [0.96, 7.37, 5.35], [0.29, 6.75, 10.0], [3.7, 5.16, 7.37], [7.7, 3.01, 1.63], [5.98, 6.49, 7.53], [1.19, 4.99, 6.22], [0.26, 9.09, 0.1], [6.73, 0.03, 8.93], [9.78, 2.2, 2.27], [4.23, 5.97, 9.62], [7.45, 2.62, 9.29], [2.35, 9.59, 1.51], [2.1, 5.51, 0.66], [5.54, 1.95, 2.18], [3.13, 3.9, 5.45], [1.93, 1.64, 2.4], [3.51, 3.28, 0.54], [3.76, 2.43, 7.45], [9.83, 5.45, 8.03], [7.13, 8.49, 3.06], [8.71, 1.57, 4.59], [5.04, 7.01, 3.13], [3.91, 7.68, 7.32], [4.33, 0.01, 5.88], [4.13, 5.14, 1.9], [10.1, 4.75, 1.83], [8.47, 3.96, 3.76], [7.71, 8.69, 7.33], [6.0, 8.06, 5.43], [9.85, 2.97, 8.6], [9.89, 6.12, 3.69], [5.92, 4.22, 0.64], [5.01, 2.45, 4.84], [5.38, 3.99, 8.51], [6.33, 0.41, 4.36], [2.1, 4.02, 8.68], [8.55, 7.79, 5.26], [2.05, 9.07, 6.66], [8.83, 7.19, 1.74], [5.61, 7.96, 9.4], [6.42, 6.64, 1.23], [7.67, 0.7, 2.44], [6.78, 4.16, 5.47], [9.05, 1.08, 0.03], [2.48, 1.4, 5.06], [7.78, 9.1, 0.7], [9.03, 5.42, 5.72], [9.91, 9.94, 2.54], [7.27, 6.23, 3.83], [6.0, 4.33, 3.11], [9.96, 7.92, 7.59], [8.31, 5.07, 0.06], [5.11, 1.77, 9.72], [3.62, 3.08, 3.13], [1.13, 2.32, 6.84], [2.91, 8.07, 9.87], [3.92, 0.47, 3.4], [8.99, 3.2, 6.39], [0.52, 0.19, 8.05], [10.08, 9.86, 5.53], [8.06, 7.27, 9.24], [3.54, 8.02, 4.93], [1.78, 9.38, 3.94]], "Nb": [[2.41, 1.02, 9.54], [2.45, 5.86, 3.54], [0.78, 3.45, 4.24], [6.35, 2.03, 7.0], [5.12, 9.48, 1.26]]}}, "density": {"method": "The volume that VASP's r²SCAN gave after the learned potential's quench.", "known_error": "Against 31 measured amorphous metals it was 3% high on average, and its root-mean-square error in a change was 9%.", "g_per_cm3": 7.38}}